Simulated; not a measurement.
{"formula": "CsRb4I5", "space_group": "Immm", "property": "Bader charges", "method": {"name": "r²SCAN+rVV10, with Bader's analysis of the density", "program": "our DFT code", "known_error": "In our tests on over 100 crystals, our DFT code's and VASP's mean charges of an element differed by 0.01 e in the median, and by about 0.3 e at most, in perchlorates, where our DFT code's match a calculation with all the electrons."}, "notes": ["A Bader charge is not an oxidation state: in a salt it's usually smaller, and in an alloy it also counts how the atoms share the space.", "Our own script averages the atoms' charges, and gives any maximum of the density on a bond between two like atoms of a non-metal or metalloid to those atoms.", "The values leave out spin–orbit coupling.", "The remaining notes are on the crystal's structure and ground state.", "The gap of a halide in r²SCAN+rVV10 is typically 25 to 35% too narrow, by our tests.", "With spin–orbit coupling a gap in r²SCAN+rVV10 is usually too narrow, so it needn't be nearer the real one than the gap without."], "values": {"mean_charges_e": {"Cs": 0.8, "Rb": 0.83, "I": -0.82}, "mean_basin_volumes_Å3": {"Cs": 41.0, "Rb": 31.2, "I": 64.6}}, "structure": {"cell": {"a": 5.207, "b": 7.393, "c": 26.12}, "sites": [["Cs", "2a", 0, 0, 0], ["Rb", "4i", 0, 0, 0.2031], ["Rb", "4i", 0, 0, 0.3995], ["I", "2d", 0.5, 0, 0.5], ["I", "4j", 0.5, 0, 0.106], ["I", "4j", 0.5, 0, 0.3014]], "relaxed_in": "r²SCAN+rVV10", "starting_structure": "a calculated one from the Alexandria database"}, "ground_state": {"method": "r²SCAN+rVV10", "program": "our DFT code", "energy_above_hull_meV_per_atom": 11, "magnetic_order": "none"}, "notes_on_the_results": {"notes": ["The basins leave out 3% of the cell, where the density is under 0.001 electrons per bohr³."]}, "run_times": {"this_property": ["Our DFT code, r²SCAN+rVV10 single point with Bader charges (10 atoms, 80 k-points): 60 s on 4 vCPUs (Intel Xeon)."]}}